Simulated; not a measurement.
{"material": "Hf0.5Zr0.5O2 with N on 3.12% of the anion sites and compensating vacancies on 1.56% of the O sites, as a (001) film at -2% biaxial strain", "series": ["Hf0.5Zr0.5O2 with 2 N on anion sites and 1 anion vacancy, in a cell of 32 formula units, as a (001) film: the strain changes", "Fluorite oxides with 2 N on anion sites and 1 anion vacancy, in a cell of 32 formula units, as a (001) film at -2% strain: the host changes"], "method": "Plane-wave PAW DFT in our DFT code, with static nuclei, in a neutral periodic cell of 32 formula units, Hf16Zr16O61N2. Structures were searched with the learned potential PET-MAD, which also proposed the steps, and relaxed on r²SCAN+rVV10's forces at the k-point (¼, ¼, ¼). Values in r²SCAN, PBEsol and LDA are each relaxed again in that functional, on its own lattice, and HSE06's are single points on the r²SCAN+rVV10 structures. Energies, gaps and charges are taken on four k-points that include Γ, after a search for lower electronic states, which also tries spin in the main method, and in the others if the gap is narrow. A gap is between the last filled and the first empty level there, a defect's included. The smooth cutoff is centred at 570 eV, or 510 eV in HSE06. The film is a bulk cell with no surfaces, whose plane is held at this strain from the same composition's stress-free polar phase (positive is tensile). It can stretch and shear out of that plane. The polar phase's long axis is a, its polar and spacer layers alternate along b, and its polar axis is c. Space groups are those of the pure oxides. The starting state was tested for a plateau by relaxing its atoms further, towards 0.001 eV/Å, and then its cell if they moved, and any fall of over 0.5 meV per formula unit was kept. The reversed states and any minimum on a route weren't tested so. The cations are in one fixed quasi-random arrangement. Coordinations are Hoppe's effective ones, with their weighted bond lengths. The dopants' and vacancies' sites aren't searched again in the reversed state, so it can differ in energy. Uniform reversal is a climbing elastic band on which the rows of anions along c are held in step, as is the ions' net shift along a and b. The atoms are otherwise free. A barrier is its top over the starting state. That top wasn't tested for a second unstable direction, so a lower way may lie beside it. The polarisation is half the charge that a reversal moves along c, by Berry phases. Those phases, and the images' and the reversed state's energies, are at (¼, ¼, ¼). The steepest slope is the field along c at which the band's own path would run downhill throughout. Nothing is relaxed in a field, so it only estimates the intrinsic coercive field. Real films switch by nuclei and moving walls, at lower fields. The free path holds no atoms, and its barrier depends on the cell's size. It was searched with PET-MAD, on which its way between the saddles rests. The other methods have only the saddle that is highest in the main one.", "known_errors": ["The checks against measurements give mean differences, for r²SCAN+rVV10 unless another method is named. Our marks were set beforehand. A value's is in brackets, and changes between compositions or stresses have to be within 50% of their size, with 80% going the right way.", "The polarisation by the tetragonal route, against spontaneous ones inferred from Y-doped HfO2 films: 12% off on 3 values (mark 20%). This met our marks.", "That polarisation, against √3 times the remanent one of (111) HfO2 films with Ce, Y or Zr: 2.1 times as large on 5 values (mark 20%); the changes are 46% off; 2 of 2 go the right way. This missed our marks. A remanent value counts only the part of a film that is polar and switches.", "The steepest slope of a uniform reversal's energy against its polarisation, on the route where it's least, against the coercive fields along c of (111) HfO2 films with Ce, Y or Zr: 7.7 times as large on 5 values (mark 50%). This missed our marks. Films switch by nuclei and moving walls.", "Barriers have no measured values. Other dopants weren't checked, nor the effects of vacancies or strain.", "VASP's r²SCAN+rVV10 differs by 4% on 22 barriers (of 74 meV per formula unit on average).", "In undoped crystals, on 24 barriers (of 106 meV per formula unit on average), the differences from the RPA are 5% for r²SCAN+rVV10, 7% for r²SCAN, 5% for PBEsol, 9% for LDA and 12% for HSE06.", "The free path is searched twice, the second time harder, and the lower sound one is kept. ", "Our DFT code warns that the Berry phases' mesh is coarse, but 2×2×4 k-points changed 15 polarisations by 0.3% at most.", "Another quasi-random arrangement of the dopants changed 48 uniform barriers by 11% on average, and 37 meV per formula unit at most."], "doubts": ["Some of these results are doubtful; see the notes after them."], "starting_state": {"r²SCAN+rVV10": {"a_b_c_A": [5.143, 4.941, 5.15], "angles_deg": [90.0, 89.8, 90.0], "volume_per_cation_site_A3": 32.71, "by_element": {"Hf": {"coordination": 6.7, "bond_A": 2.118, "bader_charge_e": 2.71}, "Zr": {"coordination": 6.7, "bond_A": 2.127, "bader_charge_e": 2.67}, "O": {"coordination": 3.4, "bond_A": 2.121, "bader_charge_e": -1.35}, "N": {"coordination": 3.9, "bond_A": 2.116, "bader_charge_e": -1.71}}, "mean_anion_shifts_from_fluorite_A": {"tetragonal_along_a": 0.328, "polar_along_c": 0.287, "antipolar_along_c": 0.283}, "mean_stress_in_the_plane_GPa": -10.1}, "gap_eV": {"r²SCAN+rVV10": 3.77, "HSE06": 4.76}}, "uniform_reversal": {"by the tetragonal structure": {"motion": "The threefold oxygens go back through their fluorite sites, and the same layers end polar.", "barrier_meV_per_formula_unit": {"r²SCAN+rVV10": 48.7, "r²SCAN": 50.4, "PBEsol": 45.1, "LDA": 38.8, "HSE06": 45.7}, "polarisation_uC_per_cm2": {"r²SCAN+rVV10": 55.3, "r²SCAN": 54.1, "PBEsol": 55.8, "LDA": 56.7}, "steepest_slope_as_a_field_there_and_back_MV_per_cm": {"r²SCAN+rVV10": [13.0, 9.7], "r²SCAN": [13.2, 10.0], "PBEsol": [12.2, 9.1], "LDA": [11.4, 8.0]}, "reversed_state's_energy_meV_per_formula_unit": {"r²SCAN+rVV10": 13.8, "r²SCAN": 13.0, "PBEsol": 12.5, "LDA": 13.3}, "r²SCAN+rVV10": {"tetragonal_minimum": "yes", "anions'_mean_travel_against_the_cations_A": 0.561, "effective_charge_of_an_anion_over_that_travel_e": -2.04, "images": {"charge_switched_uC_per_cm2": [0.0, 6.8, 13.9, 21.6, 29.5, 41.1, 53.6, 68.8, 82.4, 89.6, 96.7, 103.8, 110.6], "energy_meV_per_formula_unit": [0.0, 8.0, 26.2, 42.8, 48.5, 39.9, 31.3, 40.7, 48.7, 45.0, 34.1, 20.4, 13.8], "largest_force_left_eV_per_A": 0.05}}, "top": {"r²SCAN+rVV10": {"a_b_c_A": [5.143, 4.941, 5.142], "angles_deg": [90.1, 90.5, 90.0], "volume_per_cation_site_A3": 32.66, "by_element": {"Hf": {"coordination": 6.6, "bond_A": 2.116, "bader_charge_e": 2.72}, "Zr": {"coordination": 6.5, "bond_A": 2.13, "bader_charge_e": 2.67}, "O": {"coordination": 3.3, "bond_A": 2.123, "bader_charge_e": -1.36}, "N": {"coordination": 3.9, "bond_A": 2.12, "bader_charge_e": -1.73}}, "mean_anion_shifts_from_fluorite_A": {"tetragonal_along_a": 0.262, "polar_along_c": -0.123, "antipolar_along_c": -0.099}, "mean_stress_in_the_plane_GPa": -10.1}, "gap_eV": {"r²SCAN+rVV10": 3.88, "HSE06": 4.87}}}, "with the layers changing roles": {"motion": "The spacer layers turn polar as the polar ones turn into spacers. Halfway is the Pbcn structure, or the tetragonal one where the antipolar shift vanishes.", "barrier_meV_per_formula_unit": {"r²SCAN+rVV10": 70.7, "r²SCAN": 69.8, "PBEsol": 67.6, "LDA": 65.3, "HSE06": 67.8}, "polarisation_uC_per_cm2": {"r²SCAN+rVV10": 57.5, "r²SCAN": 56.0, "PBEsol": 57.8, "LDA": 58.9}, "steepest_slope_as_a_field_there_and_back_MV_per_cm": {"r²SCAN+rVV10": [12.4, 9.0], "r²SCAN": [12.3, 8.7], "PBEsol": [12.0, 8.3], "LDA": [11.0, 8.0]}, "reversed_state's_energy_meV_per_formula_unit": {"r²SCAN+rVV10": 39.7, "r²SCAN": 39.9, "PBEsol": 40.8, "LDA": 41.9}, "antipolar_shift_near_halfway_A": {"r²SCAN+rVV10": 0.0, "r²SCAN": 0.0, "PBEsol": 0.0, "LDA": 0.0}, "r²SCAN+rVV10": {"anions'_mean_travel_against_the_cations_A": 0.577, "effective_charge_of_an_anion_over_that_travel_e": -2.07, "images": {"charge_switched_uC_per_cm2": [0.0, 10.0, 20.1, 30.2, 40.6, 49.3, 55.4, 62.8, 71.3, 80.8, 88.8, 103.1, 115.0], "energy_meV_per_formula_unit": [0.0, 15.0, 39.2, 49.0, 43.7, 36.6, 34.9, 38.9, 51.6, 65.9, 70.7, 55.5, 39.7], "largest_force_left_eV_per_A": 0.03}}, "top": {"r²SCAN+rVV10": {"a_b_c_A": [5.143, 4.941, 5.149], "angles_deg": [89.5, 90.2, 90.0], "volume_per_cation_site_A3": 32.7, "by_element": {"Hf": {"coordination": 6.5, "bond_A": 2.114, "bader_charge_e": 2.72}, "Zr": {"coordination": 6.4, "bond_A": 2.123, "bader_charge_e": 2.67}, "O": {"coordination": 3.3, "bond_A": 2.121, "bader_charge_e": -1.36}, "N": {"coordination": 3.2, "bond_A": 2.076, "bader_charge_e": -1.71}}, "mean_anion_shifts_from_fluorite_A": {"tetragonal_along_a": 0.278, "polar_along_c": -0.152, "antipolar_along_c": 0.127}, "mean_stress_in_the_plane_GPa": -10.8}, "gap_eV": {"r²SCAN+rVV10": 3.51, "HSE06": 4.44}}}, "across the cation planes": {"motion": "The threefold oxygens go on through a plane of cations, by the Pbcm structure. That moves charge the opposite way to the other two routes.", "barrier_meV_per_formula_unit": {"r²SCAN+rVV10": 141.8, "r²SCAN": 150.3, "PBEsol": 139.9, "LDA": 141.8, "HSE06": 163.3}, "polarisation_uC_per_cm2": {"r²SCAN+rVV10": 66.3, "r²SCAN": 66.8, "PBEsol": 66.2, "LDA": 67.5}, "steepest_slope_as_a_field_there_and_back_MV_per_cm": {"r²SCAN+rVV10": [19.5, 18.5], "r²SCAN": [20.0, 19.0], "PBEsol": [19.9, 19.2], "LDA": [20.6, 20.8]}, "reversed_state's_energy_meV_per_formula_unit": {"r²SCAN+rVV10": 18.9, "r²SCAN": 18.7, "PBEsol": 17.4, "LDA": 17.1}, "r²SCAN+rVV10": {"anions'_mean_travel_against_the_cations_A": 0.701, "effective_charge_of_an_anion_over_that_travel_e": -1.96, "images": {"charge_switched_uC_per_cm2": [0.0, 6.0, 12.8, 20.9, 30.8, 42.5, 54.5, 63.8, 69.1, 79.9, 88.5, 98.7, 108.8, 118.3, 126.3, 132.7], "energy_meV_per_formula_unit": [0.0, 6.6, 26.9, 59.1, 95.3, 125.4, 134.7, 131.2, 136.5, 142.2, 136.5, 113.5, 77.2, 43.6, 24.3, 18.9], "largest_force_left_eV_per_A": 0.08}}, "top": {"r²SCAN+rVV10": {"a_b_c_A": [5.143, 4.941, 5.135], "angles_deg": [89.4, 90.1, 90.0], "volume_per_cation_site_A3": 32.61, "by_element": {"Hf": {"coordination": 6.3, "bond_A": 2.108, "bader_charge_e": 2.69}, "Zr": {"coordination": 6.2, "bond_A": 2.122, "bader_charge_e": 2.65}, "O": {"coordination": 3.1, "bond_A": 2.106, "bader_charge_e": -1.35}, "N": {"coordination": 4.0, "bond_A": 2.096, "bader_charge_e": -1.68}}, "mean_anion_shifts_from_fluorite_A": {"tetragonal_along_a": 0.377, "polar_along_c": 0.703, "antipolar_along_c": 0.695}, "mean_stress_in_the_plane_GPa": -5.7}, "gap_eV": {"r²SCAN+rVV10": 3.31, "HSE06": 4.3}}}}, "easiest_uniform_route": {"r²SCAN+rVV10": "by the tetragonal structure", "r²SCAN": "by the tetragonal structure", "PBEsol": "by the tetragonal structure", "LDA": "by the tetragonal structure", "HSE06": "by the tetragonal structure"}, "lowest_free_path_found": {"search": "PET-MAD relaxed 14 paths, towards 3 reversed states. The one that was kept, by its r²SCAN+rVV10 top, began as the route across the cation planes, taken by single rows of oxygen. It has 4 high summits in PET-MAD, of which r²SCAN+rVV10 refined 1.", "barrier_meV_per_formula_unit": {"r²SCAN+rVV10": 40.3, "r²SCAN": 40.2, "PBEsol": 37.6, "LDA": 39.9, "HSE06": 41.3}, "PET-MAD": {"deepest_well_on_the_way_under_both_polar_states_meV_per_formula_unit": 47}, "r²SCAN+rVV10": {"barrier_eV_per_cell": 1.29, "barrier_over_the_lowest_uniform_one": 0.83, "rows_of_oxygen_at_the_top": {"under a fifth of the way": 0, "on their way": 1, "over four fifths of the way": 7}}, "top": {"r²SCAN+rVV10": {"a_b_c_A": [5.143, 4.941, 5.157], "angles_deg": [89.0, 90.1, 90.0], "volume_per_cation_site_A3": 32.75, "by_element": {"Hf": {"coordination": 6.7, "bond_A": 2.119, "bader_charge_e": 2.71}, "Zr": {"coordination": 6.6, "bond_A": 2.122, "bader_charge_e": 2.66}, "O": {"coordination": 3.4, "bond_A": 2.118, "bader_charge_e": -1.35}, "N": {"coordination": 4.0, "bond_A": 2.111, "bader_charge_e": -1.7}}, "mean_anion_shifts_from_fluorite_A": {"tetragonal_along_a": 0.278, "polar_along_c": 0.928, "antipolar_along_c": 0.927}, "mean_stress_in_the_plane_GPa": -9.8}, "gap_eV": {"r²SCAN+rVV10": 3.47, "HSE06": 4.45}}}, "changes": {"from": "Hf0.5Zr0.5O2 with N on 3.12% of the anion sites and compensating vacancies on 1.56% of the O sites, as a (001) film at 0% biaxial strain", "the barrier to uniform reversal by the tetragonal structure, in meV per formula unit": {"r²SCAN+rVV10": -4.7, "r²SCAN": -2.5, "PBEsol": -6.7, "LDA": -11.9, "HSE06": -5.2, "methods_agree_on_the_sign": "yes"}, "the barrier to uniform reversal with the layers changing roles, in meV per formula unit": {"r²SCAN+rVV10": 5.0, "r²SCAN": 5.9, "PBEsol": 3.4, "LDA": 0.9, "HSE06": 4.4, "methods_agree_on_the_sign": "too close to tell"}, "the barrier to uniform reversal across the cation planes, in meV per formula unit": {"r²SCAN+rVV10": -26.0, "r²SCAN": -28.2, "PBEsol": -27.8, "LDA": -24.5, "HSE06": -32.6, "methods_agree_on_the_sign": "yes"}, "the barrier on the lowest free path found, in meV per formula unit": {"r²SCAN+rVV10": -1.7, "r²SCAN": -1.7, "PBEsol": -1.5, "LDA": -1.4, "HSE06": -1.5, "methods_agree_on_the_sign": "too close to tell", "note": "The other case's record lists a doubt on this."}, "the polarisation that reverses by the tetragonal structure, in μC/cm²": {"r²SCAN+rVV10": 5.8, "r²SCAN": 6.2, "PBEsol": 5.6, "LDA": 4.8, "methods_agree_on_the_sign": "yes"}, "the polarisation that reverses across the cation planes, in μC/cm²": {"r²SCAN+rVV10": -0.9, "r²SCAN": -1.4, "PBEsol": -0.7, "LDA": 0.4, "methods_agree_on_the_sign": "no"}}, "r²SCAN+rVV10_structure_at_the_top_by_the_tetragonal_structure": {"cell_A": [[10.285, 0.0, 0.0], [0.0, 9.881, 0.0], [-0.087, -0.013, 10.283]], "fractional_positions": {"Hf": "0.9927 0.0060 0.0313; 0.9855 0.0046 0.5284; 0.0085 0.2435 0.7818; 0.9935 0.4983 0.5260; 0.0113 0.7439 0.2763; 0.2325 0.2429 0.5300; 0.2435 0.7441 0.5298; 0.5063 0.2553 0.2686; 0.5142 0.2341 0.7772; 0.4867 0.5065 0.0253; 0.4912 0.5025 0.5251; 0.5082 0.7444 0.2827; 0.7597 0.0080 0.7824; 0.7438 0.2467 0.0281; 0.7336 0.2353 0.5329; 0.7438 0.7446 0.0257", "Zr": "0.0086 0.2506 0.2721; 0.9950 0.5070 0.0242; 0.0060 0.7480 0.7756; 0.2511 0.9988 0.2730; 0.2595 0.0009 0.7755; 0.2473 0.2470 0.0224; 0.2576 0.5044 0.2759; 0.2616 0.5017 0.7748; 0.2481 0.7454 0.0206; 0.4928 0.0033 0.0322; 0.4816 0.0208 0.5157; 0.4974 0.7348 0.7906; 0.7506 0.0004 0.2776; 0.7551 0.4946 0.2733; 0.7562 0.5032 0.7726; 0.7580 0.7406 0.5163", "O": "0.1432 0.1211 0.1457; 0.0984 0.1122 0.3985; 0.1349 0.1092 0.6494; 0.1096 0.1115 0.8993; 0.0965 0.3664 0.1282; 0.1644 0.3576 0.3771; 0.0820 0.3524 0.6272; 0.1610 0.3566 0.8747; 0.1438 0.6212 0.1474; 0.1082 0.6122 0.3981; 0.1437 0.6126 0.6451; 0.1066 0.6143 0.8946; 0.0904 0.8691 0.1381; 0.1592 0.8571 0.3816; 0.0932 0.8600 0.6258; 0.1606 0.8586 0.8753; 0.3932 0.1354 0.1482; 0.3509 0.1397 0.3980; 0.3790 0.1428 0.6473; 0.3608 0.1301 0.8964; 0.3456 0.3872 0.1304; 0.4169 0.3998 0.3702; 0.3315 0.3960 0.6129; 0.4131 0.3789 0.8800; 0.3951 0.6351 0.1539; 0.3576 0.6396 0.3992; 0.3940 0.6323 0.6458; 0.3390 0.8910 0.1272; 0.4060 0.8932 0.3724; 0.3640 0.8821 0.6333; 0.4089 0.8887 0.8855; 0.6431 0.1206 0.1485; 0.5996 0.1223 0.3885; 0.6130 0.1108 0.9051; 0.5993 0.3687 0.1303; 0.6609 0.3602 0.3837; 0.5860 0.3653 0.6351; 0.6667 0.3514 0.8734; 0.6444 0.6232 0.1562; 0.6107 0.6176 0.4052; 0.6422 0.6466 0.6560; 0.6136 0.6071 0.9076; 0.5933 0.8653 0.1399; 0.6478 0.8715 0.4053; 0.6591 0.8540 0.8684; 0.8910 0.1317 0.1533; 0.8487 0.1264 0.4057; 0.8881 0.1344 0.6535; 0.8624 0.1394 0.9035; 0.8480 0.3853 0.1313; 0.9132 0.3858 0.3787; 0.8318 0.3907 0.6225; 0.9124 0.3939 0.8753; 0.8939 0.6377 0.1437; 0.8613 0.6269 0.3926; 0.8966 0.6301 0.6448; 0.8567 0.6385 0.8949; 0.8372 0.8916 0.1275; 0.9028 0.8777 0.3849; 0.8339 0.8854 0.6352; 0.9132 0.8923 0.8822", "N": "0.3618 0.6293 0.8995; 0.6300 0.0931 0.6465"}}, "notes_on_the_results": {"doubts": ["In PET-MAD the free path passes through a structure 47 meV per formula unit below both polar states. The barrier that is given counts from the start, and the climb out of that structure is larger."]}, "run_times": ["tighter r²SCAN+rVV10 relaxations of the phases in our DFT code, 6 runs (95 atoms): 57 to 79 s each on 8 vCPUs (AMD EPYC, AMD EPYC 9755).", "one route's r²SCAN+rVV10 relaxations and elastic bands in our DFT code, with starts and steps from PET-MAD, 3 runs (95 atoms): 982 to 2,500 s each on 8 vCPUs (AMD EPYC 9755).", "a search for paths with PET-MAD, and its r²SCAN+rVV10 saddles in our DFT code, 2 runs (95 atoms): 1,136 to 1,867 s each on 16 vCPUs (AMD EPYC 9755).", "r²SCAN+rVV10 single points in our DFT code, with a search for lower electronic states and Bader charges (95 atoms): 2,564 s on 8 vCPUs (AMD EPYC 9755).", "the phases, bands and saddle relaxed again in r²SCAN, in our DFT code, with steps from PET-MAD (95 atoms): 1,868 s on 8 vCPUs (AMD EPYC 9755).", "tighter r²SCAN relaxations of the phases in our DFT code (95 atoms): 403 s on 8 vCPUs (AMD EPYC 9755).", "r²SCAN single points in our DFT code, with a search for lower electronic states (95 atoms): 1,038 s on 8 vCPUs (AMD EPYC 9755).", "the phases, bands and saddle relaxed again in PBEsol, in our DFT code, with steps from PET-MAD (95 atoms): 1,461 s on 8 vCPUs (AMD EPYC 9755).", "tighter PBEsol relaxations of the phases in our DFT code (95 atoms): 296 s on 8 vCPUs (AMD EPYC 9755).", "PBEsol single points in our DFT code, with a search for lower electronic states (95 atoms): 298 s on 8 vCPUs (AMD EPYC 9755).", "the phases, bands and saddle relaxed again in LDA, in our DFT code, with steps from PET-MAD (95 atoms): 1,875 s on 8 vCPUs (AMD EPYC 9755).", "tighter LDA relaxations of the phases in our DFT code (95 atoms): 259 s on 8 vCPUs (AMD EPYC 9755).", "LDA single points in our DFT code, with a search for lower electronic states (95 atoms): 202 s on 8 vCPUs (AMD EPYC 9755).", "HSE06 single points in our DFT code, with a search for lower electronic states (95 atoms): 73 s on one H100.", "r²SCAN+rVV10 single points in our DFT code, with a search for lower electronic states and Berry phases (95 atoms): 2,935 s on 8 vCPUs (AMD EPYC 9755).", "r²SCAN single points in our DFT code, with a search for lower electronic states and Berry phases (95 atoms): 3,040 s on 8 vCPUs (AMD EPYC 9755).", "PBEsol single points in our DFT code, with a search for lower electronic states and Berry phases (95 atoms): 922 s on 8 vCPUs (AMD EPYC 9755).", "LDA single points in our DFT code, with a search for lower electronic states and Berry phases (95 atoms): 874 s on 8 vCPUs (AMD EPYC 9755)."]}